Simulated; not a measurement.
{"formula": "CdNiGe2O6", "space_group": "C2/c", "property": "refractive index and optical absorption", "method": {"name": "r²SCAN+U by independent particles, moved to HSE06's gap, without excitons, local fields, phonons or spin–orbit coupling", "program": "dft", "known_error": "We have no test on magnets, and in our tests on 54 other crystals with direct gaps over 1.2 eV, it missed the refractive index measured below the gap by 3% on average."}, "notes": ["In a magnet one shift for all transitions is crude, and those within an ion's own shell, which colour many such crystals, are missing.", "The onsets share the error of HSE06's gap. In our tests on 44 magnetic insulators of 3d metals, HSE06 missed the measured gap, mostly an edge of absorption, by 0.7 eV on average, and was usually too wide.", "The remaining notes are on the crystal's structure and ground state.", "In our tests on oxides of divalent Mn or Ni, the gap in r²SCAN with a U was mostly too narrow, by up to 1.8 eV.", "r²SCAN+U can choose the wrong magnetic order, or give one to a crystal that really has none."], "caution": "The crystal's structure or ground state is in some doubt; see the notes after the results.", "structure": {"cell": {"a": 9.948, "b": 9.093, "c": 5.334, "beta": 103.65}, "sites": [["Cd", "4e", 0, 0.2138, 0.25], ["Ni", "4e", 0, 0.5899, 0.25], ["Ge", "8f", 0.2081, 0.0946, 0.7867], ["O", "8f", 0.1123, 0.4164, 0.1278], ["O", "8f", 0.129, 0.2528, 0.648], ["O", "8f", 0.1417, 0.0502, 1.0616]], "relaxed_in": "r²SCAN+U (U = 2.4 eV on Ni)", "starting_structure": "a calculated one from the Alexandria database"}, "values": {"refractive_index_at_long_wavelengths": 1.89, "electronic_permittivity": 3.58, "refractive_index_at_589_nm": 1.93, "refractive_index_at_589_nm_by_polarisation": {"at 33° from c": 1.91, "along b": 1.93, "at 46° from a": 1.95}, "birefringence_at_long_wavelengths": 0.033, "birefringence_at_589_nm": 0.034, "abbe_number": 34, "onset_of_direct_absorption_at_1_per_μm_eV": 4.12, "onset_above_band_gap_eV": 0.78, "onset_of_direct_absorption_at_10_per_μm_eV": 4.98, "direct_absorption_at_589_nm_per_μm": 0, "efficiency_of_an_ideal_solar_cell_0.5_μm_thick_by_direct_absorption_percent": 0.2}, "ground_state": {"method": "r²SCAN+U", "program": "dft", "energy_above_hull_meV_per_atom": 9, "magnetic_order": "antiferromagnetic"}, "notes_on_the_results": {"notes": ["Every transition is moved up by 1.03 eV, which makes the least direct gap 3.34 eV, as in HSE06. That is also its band gap.", "The transition across r²SCAN+U's least direct gap is forbidden or nearly so: its Kane energy 2|p|²/m is under 0.01 eV. The first transition at that point whose mean Kane energy is 1 eV or more lies 1.11 eV higher.", "Direct absorption that is under 1 per μm, but can still matter in a thick piece, begins at the least direct gap of 3.34 eV.", "Some polarisation reaches 1 per μm at 4.01 eV, and at 4.32 eV all of them do, a spread of 0.31 eV. The first polarisation lies at 37° from a and the last at 35° from c, 75° apart.", "Up to 10 eV, the mean ε₂, smoothed by 0.1 eV, has a peak of 2.8 at 8.1 eV.", "The remaining notes are on the crystal's structure and ground state.", "The crystal's relaxation moved far from the starting structure."]}, "run_times": {"this_property": ["HSE06 single point with band energies (40 atoms, 16 k-points, bands at 5 k-points, spin-polarised): 84 s on 32 vCPUs (Intel Xeon).", "r²SCAN+U single point with independent-particle optics (40 atoms, 80 k-points, 331 bands, k·p interpolation between the k-points, spin-polarised): 4.0 min on 16 vCPUs (Intel Xeon).", "r²SCAN+U single point with independent-particle optics (40 atoms, 80 k-points, 1 k-point for the optics, 74 empty bands, spin-polarised): 4.2 min on 16 vCPUs (Intel Xeon).", "Together these used 2.9 vCPU-hours."]}}